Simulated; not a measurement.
{"formula": "Ti2IrZn2", "space_group": "Cmmm", "property": "Bader charges", "method": {"name": "r²SCAN, with Bader's analysis of the density", "program": "our DFT code", "known_error": "In our tests on over 100 crystals, our DFT code's and VASP's mean charges of an element differed by 0.01 e in the median, and by about 0.3 e at most, in perchlorates, where our DFT code's match a calculation with all the electrons."}, "notes": ["A Bader charge is not an oxidation state: in a salt it's usually smaller, and in an alloy it also counts how the atoms share the space.", "Our own script averages the atoms' charges, and gives any maximum of the density on a bond between two like atoms of a non-metal or metalloid to those atoms.", "Electrons between the atoms, as in an electride, count as an atom's unless the density has a maximum there.", "The values leave out spin–orbit coupling.", "The remaining notes are on the crystal's structure and ground state.", "r²SCAN can give a metal moments that are too large, or that the real one lacks, and can choose the wrong order."], "structure": {"cell": {"a": 4.026, "b": 12.959, "c": 2.853}, "sites": [["Ti", "4i", 0, 0.1003, 0], ["Ir", "2c", 0.5, 0, 0.5], ["Zn", "4j", 0, 0.3, 0.5]], "relaxed_in": "r²SCAN", "starting_structure": "a calculated one from the Alexandria database"}, "values": {"mean_charges_e": {"Ti": 1.31, "Ir": -1.76, "Zn": -0.43}, "mean_basin_volumes_Å3": {"Ti": 10.5, "Ir": 22.4, "Zn": 15.5}}, "ground_state": {"method": "r²SCAN", "program": "our DFT code", "energy_above_hull_meV_per_atom": 80, "magnetic_order": "antiferromagnetic"}, "run_times": {"this_property": ["Our DFT code, r²SCAN single point with Bader charges (10 atoms, 576 k-points, spin-polarised): 24 s on 16 vCPUs (AMD EPYC)."]}}